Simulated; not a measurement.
{"film": "amorphous In–Ga–Zn oxide (In:Ga:Zn = 10:1:1)", "defect": "an oxygen vacancy", "method": "Plane-wave PAW DFT in VASP 6.6.1, with the potentials In_d, Ga_d_GW, Zn, O and H, at 450 eV, in a periodic amorphous cell of about 72 metal atoms, made self-consistent at the one k-point (¼, ¼, ¼). Each run begins with a rough one in PBEsol, which in a charged cell gives a BRMIX warning, as it starts from neutral atoms. Every run is a single point at a structure that r²SCAN relaxed in our DFT code, in a cell that a learned potential had quenched. A defect's structure is a minimum from a search about one site. It needn't be the lowest there, nor its charge the stable one. The cell has one defect for about 100 O, and a uniform background cancels any charge. Its O are matched to the perfect film's by the least movement, which also names any vacant site, and a distance from the defect is from the nearest of that site and its H. The O K edge is the absorption of X-rays by one O's 1s electron, in the dipole approximation, as the mean of three polarisations. The cell is made self-consistent, without spin, with a whole 1s electron or half of one taken from that O and from the cell, in the meta-GGA r²SCAN or LAK. With that density held, the empty levels are found at four special k-points. A line's energy is its level, plus the cost in total energy of the whole hole in the same functional, plus one constant for each method, which puts crystalline ZnO's highest peak at 537.6 eV, the median of seven published spectra, which span 1.1 eV. Lines are Gaussians, 1 eV wide at half height, and there are no vibrations or excitations of a second electron. Everything is for 528 to 548 eV. The edge is where the cross-section first reaches 0.25 Mb, the mean energy is weighted by it, and a peak is a maximum that stands out by 3% of the highest. An initial-state shift is the depth of r²SCAN's 1s level with no hole, less the mean in the perfect cell. For that, the levels of the half of the atoms that lie furthest from the defect are aligned with the perfect cell's. The O is the hydroxyl's, or at a vacancy the one within 4 Å whose level the vacancy changes most, up or down. It's compared with the O at the same site of the perfect film. A film's spectrum would be the mean over all its O. The initial-state shifts aren't corrected for the charged defect's periodic images or background. In, Ga and Zn count as bonded to O within 2.65, 2.35 and 2.5 Å, and to H within 2.45, 2.2 and 2.25, and H to O within 1.3.", "film's_making": "The film is modelled by 7 cubic, periodic and stoichiometric cells of 177 atoms, with no surface and no hydrogen of their own. A learned potential cooled each from a melt, at 30 K/ps from 1,900 to 700 K, at no pressure. Most compositions were cooled more slowly, but those like this one then tend to crystallise. 1 more of this film's cells was dropped for beginning to crystallise. r²SCAN relaxed the cells to zero pressure, though a cube keeps a shear stress of about 1 GPa, and aged them: it put a vacancy (neutral, and +2) or a proton at each O, or a hydride beside each metal atom, relaxed, undid that and relaxed again, and kept any form that was over 0.04 eV lower with no O–O or metal–metal bond. A wider search can still find lower ones. A sputtered or ALD film isn't made so, and its structure may differ.", "known_errors": "At three sites in r²SCAN with a whole hole, a 3×3×3 mesh in place of the four k-points changed the cross-section by 1% on average, and moved the edge and peaks by at most 0.1 eV, though a faint peak can come or go. No larger cell was tried, and no second code has repeated a spectrum.", "lab_check": "Six measured peaks of crystalline β-Ga₂O₃, In₂O₃ and Mg(OH)₂ were compared with our nearest ones. On the scale that we had fixed beforehand, from the highest peaks of ZnO and MgO, r²SCAN's with a whole hole were 1.0 eV off on average, or 30% of the peaks' spacing, which misses our bar of 15%. That matched different peaks of MgO, so after seeing the spectra we set the scale here on ZnO alone. On it the miss is 0.5 eV (15%) with a whole hole in either functional, which is no fresh test. Half a hole does as well on the oxides, but gives no separate first peak in the hydroxide. The heights weren't checked, and we found no measured spectrum of a film like these or of a defect.", "series": "O K edges: oxygen vacancies in amorphous In–Ga–Zn oxide (In:Ga:Zn = 10:1:1)", "cell": {"name": "cell 1, site 130", "atoms_with_no_defect": "In60 Ga6 Zn6 O105", "side_Å": 13.34, "film's_density_g/cm³": 6.57}, "charge": "+2", "metals_about_the_vacant_site_in_the_perfect_film": "In3", "atoms_within_4_Å_of_the_defect_or_described_below,_by_their_numbers_in_this_cell,_xyz_in_Å": "the vacant site: 0.00 0.00 0.00; In 48: -0.31 2.38 -0.06; In 3: -0.98 -2.21 0.90; O 118: 0.15 -0.76 -2.48; O 153: -2.32 -1.21 -0.37; O 165: 1.54 1.93 -0.97; O 93: -0.61 -1.01 2.45; In 14: -1.89 -0.09 -2.14; In 50: 2.26 0.06 -1.75; O 123: -2.24 2.10 0.55; O 84: -1.31 2.00 -2.04; Zn 69: 0.57 -2.58 -1.77; Zn 67: 1.26 -0.87 3.02; O 107: 0.49 -3.39 -0.06; O 82: 2.49 -2.03 -1.51; O 101: 0.57 2.97 1.88; O 167: 2.53 -1.70 1.85; O 133: 3.12 1.37 1.65", "about_this_form": ["A wider search in r²SCAN has since found a lower form at this site and charge."], "O": "atom 118", "is": "the most changed O within 4 Å", "neighbours_(and_how_many_O_each_metal_has)": "Zn at 1.99 Å (4 O), In at 2.17 Å (5 O), In at 2.28 Å (6 O), In at 2.38 Å (6 O)", "from_the_defect_Å": 2.6, "in_the_perfect_film": "Zn at 1.93 Å (4 O), In at 2.05 Å (5 O), In at 2.08 Å (6 O)", "moved_from_there_Å": 0.46, "initial-state_shift_in_r²SCAN_eV": 0.72, "of_which_the_change_from_the_perfect_film_eV": 1.05, "absorption_in_the_perfect_film": {"cross-section_in_Mb_at_every_0.5_eV_from_528_eV": {"r²SCAN, whole hole": "0.00 0.00 0.00 0.00 0.02 0.06 0.16 0.32 0.59 0.91 1.00 0.77 0.52 0.46 0.49 0.57 0.73 0.76 0.65 0.67 0.75 0.77 0.74 0.69 0.62 0.55 0.46 0.41 0.40 0.39 0.35 0.32 0.28 0.24 0.24 0.26 0.27 0.29 0.32 0.36 0.39", "r²SCAN, half a hole": "0.00 0.00 0.01 0.02 0.06 0.12 0.20 0.34 0.58 0.88 1.04 0.84 0.61 0.58 0.61 0.69 0.77 0.71 0.69 0.79 0.89 0.94 0.92 0.89 0.87 0.74 0.60 0.54 0.51 0.48 0.43 0.37 0.32 0.29 0.30 0.30 0.32 0.34 0.36 0.39 0.43", "LAK, whole hole": "0.00 0.00 0.00 0.01 0.02 0.07 0.16 0.32 0.61 0.92 0.98 0.74 0.50 0.44 0.50 0.60 0.74 0.76 0.65 0.66 0.73 0.72 0.68 0.64 0.59 0.53 0.44 0.38 0.38 0.38 0.34 0.31 0.28 0.25 0.24 0.26 0.27 0.29 0.33 0.36 0.39"}, "peaks_in_eV_(and_Mb)": {"r²SCAN, whole hole": "532.9 (1.01), 536.3 (0.77), 538.3 (0.77)", "r²SCAN, half a hole": "532.9 (1.04), 536.0 (0.77), 538.6 (0.94)", "LAK, whole hole": "532.8 (1.00), 536.3 (0.78), 538.1 (0.73)"}, "edge_eV": {"r²SCAN, whole hole": 531.33, "r²SCAN, half a hole": 531.21, "LAK, whole hole": 531.31}, "mean_energy_eV": {"r²SCAN, whole hole": 538.19, "r²SCAN, half a hole": 538.34, "LAK, whole hole": 538.16}}, "absorption_with_the_defect": {"cross-section_in_Mb_at_every_0.5_eV_from_528_eV": {"r²SCAN, whole hole": "0.00 0.00 0.00 0.00 0.01 0.04 0.15 0.46 0.87 1.08 1.07 0.89 0.70 0.57 0.54 0.54 0.55 0.59 0.66 0.65 0.65 0.70 0.72 0.69 0.62 0.57 0.51 0.43 0.32 0.24 0.23 0.24 0.22 0.19 0.19 0.22 0.27 0.29 0.32 0.36 0.39", "r²SCAN, half a hole": "0.00 0.00 0.00 0.01 0.03 0.10 0.27 0.53 0.84 1.12 1.22 1.10 0.83 0.67 0.66 0.66 0.67 0.72 0.72 0.73 0.80 0.86 0.89 0.87 0.85 0.81 0.69 0.48 0.33 0.31 0.32 0.29 0.23 0.21 0.24 0.28 0.30 0.32 0.36 0.38 0.39", "LAK, whole hole": "0.00 0.00 0.00 0.00 0.01 0.05 0.20 0.54 0.89 1.05 1.02 0.85 0.67 0.56 0.53 0.54 0.55 0.58 0.64 0.62 0.63 0.67 0.68 0.65 0.60 0.55 0.49 0.41 0.30 0.23 0.23 0.23 0.22 0.19 0.19 0.23 0.27 0.29 0.33 0.38 0.40"}, "peaks_in_eV_(and_Mb)": {"r²SCAN, whole hole": "532.7 (1.10), 539.0 (0.72)", "r²SCAN, half a hole": "532.9 (1.22), 539.0 (0.89)", "LAK, whole hole": "532.6 (1.06), 538.9 (0.68)"}, "edge_eV": {"r²SCAN, whole hole": 531.2, "r²SCAN, half a hole": 530.95, "LAK, whole hole": 531.1}, "mean_energy_eV": {"r²SCAN, whole hole": 537.74, "r²SCAN, half a hole": 537.77, "LAK, whole hole": 537.71}}, "change_from_the_perfect_film_eV": {"edge": {"r²SCAN, whole hole": -0.13, "r²SCAN, half a hole": -0.26, "LAK, whole hole": -0.21}, "mean energy": {"r²SCAN, whole hole": -0.45, "r²SCAN, half a hole": -0.57, "LAK, whole hole": -0.45}}, "run_times": ["r²SCAN ground state, with core levels and field gradients, in VASP, 2 runs (176 to 177 atoms): 665 to 693 s each on 16 vCPUs (AMD EPYC).", "r²SCAN single point with a core hole, and its absorption at that density, in VASP, 2 runs (176 to 177 atoms): 2,351 to 2,385 s each on 16 vCPUs (AMD EPYC, Intel Xeon).", "r²SCAN single point with half a core hole, and its absorption at that density, in VASP, 2 runs (176 to 177 atoms): 2,237 to 2,438 s each on 16 vCPUs (AMD EPYC, Intel Xeon).", "LAK single point with a core hole, and its absorption at that density, in VASP, 2 runs (176 to 177 atoms): 2,552 to 2,774 s each on 16 vCPUs (AMD EPYC, Intel Xeon).", "LAK ground state, with core levels and field gradients, in VASP, 2 runs (176 to 177 atoms): 699 to 907 s each on 16 vCPUs (Intel Xeon)."]}